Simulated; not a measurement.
{"formula": "TiGe2", "space_group": "Fddd", "property": "surface energy and work function", "of": {"face": "(0 1 0)", "termination": "Ge, with Ti at 0.71 Å beneath it as cut"}, "method": {"name": "r²SCAN on a slab", "program": "dft", "known_error": "In our r²SCAN tests, work functions were 0.2 eV too low on average and up to 0.7 (37 faces of 16 crystals), and five elements' mean surface energies within 21% of measurement; compounds' are untested."}, "notes": ["The surface stress is rough: in our test on one face of a metal, it went from 0.8 to 1.9 N/m with the mesh and the thickness.", "The cut breaks 27.2 Ti–Ge (2.86 to 2.91 Å), 9.1 Ge–Ge (2.63 Å) and 9.1 Ti–Ti (3.32 Å) bonds per nm², for the two new faces together.", "The slab is bare and stoichiometric. A learned potential (PET-OMat) chose its cut and starting positions, from which r²SCAN relaxed it. A reconstruction may have been missed, and no other thickness was tried.", "The remaining notes are on the crystal's structure and ground state.", "A real form can lie above another if it is made at high pressure or temperature. DFT can also misrank two forms, as r²SCAN puts rutile above anatase, and hcp Co above bcc."], "caution": "The crystal's structure or ground state is in some doubt; see the notes after the results.", "values": {"surface_energy_J_per_m2": 1.31, "work_function_eV": 4.61, "tensile_surface_stress_averaged_over_directions_N_per_m": 0.8, "outer_atoms_move_out_from_slab_middle_A": {"Ge": -0.13}}, "structure": {"origin_choice": 2, "cell": {"a": 5.037, "b": 8.624, "c": 8.744}, "sites": [["Ti", "8a", 0.125, 0.125, 0.125], ["Ge", "16f", 0.125, 0.457, 0.125]], "relaxed_in": "r²SCAN", "starting_structure": "a calculated one from the Materials Project", "slab": {"atoms": 24, "thickness_A": 17.2, "surface_cell": {"a": 5.04, "b": 5.05, "gamma": 119.9}}}, "ground_state": {"method": "r²SCAN", "program": "dft", "energy_above_hull_meV_per_atom": 49, "magnetic_order": "none"}, "notes_on_the_results": {"notes": ["The remaining notes are on the crystal's structure and ground state.", "Another structure of this formula, one built by analogy with a form of HfGe₂, in space group Cmcm, lies 10 meV per atom below the crystal."]}, "run_times": {"this_property": ["The learned potential PET-OMat, first guess at the structure, which DFT may not use (6 atoms): 7 s on 4 vCPUs (AMD EPYC).", "The learned potential PET-OMat, screening and relaxations of candidate slabs, 3 runs (at most 112 atoms): from 22 s (1 face) to 2.2 min (14 faces) on 16 vCPUs, summing to 3.0 min.", "r²SCAN relaxation in a fixed cell, 3 runs (cell with vacuum): from 72 s (24 atoms, 64 k-points, 4 steps) to 7.3 min (24 atoms, 64 k-points, 10 steps) on 16 vCPUs, summing to 11 min.", "r²SCAN single point (30 atoms, 77 k-points, cell with vacuum): 7 s on one H100 GPU.", "r²SCAN single point, 3 runs: from 29 s (6 atoms, 2,079 k-points) to 36 s (24 atoms, 121 k-points, cell with vacuum) on 16 vCPUs (AMD EPYC), summing to 94 s.", "r²SCAN single point, 2 runs (6 atoms): 24 s (1,815 k-points) and 24 s (1,936 k-points) on 4 vCPUs (AMD EPYC).", "Together these used 4.3 vCPU-hours and 7 s of an H100.", "These runs were for 3 cuts of its faces together."]}}